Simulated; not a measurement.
{"formula": "Sc8P3Te4S", "space_group": "R-3m", "property": "electric field gradients and quadrupole couplings", "method": {"name": "r²SCAN", "program": "dft", "known_error": "In our tests on 74 crystals, 83 quadrupole couplings of various elements lay typically 10% from the measured ones, and within 25% four times in five, though small ones can be far off."}, "notes": ["The gradients are for atoms at rest. Vzz is the tensor's principal value of largest size. A coupling is the size of eQVzz/h, for the isotope's tabulated quadrupole moment Q (Stone, IAEA, INDC(NDS)-0833, 2021). A site's number counts its element's sites in the structure's order.", "Spin–orbit coupling is left out, which can move the gradients at and beside Te. In our tests it moved some heavy elements' by next to nothing, and Bi's in Bi₂Se₃ by over half."], "caution": "Some of these results are doubtful; see the notes after them.", "values": {"sites": {"Sc1": {"Vzz_1e21_V_per_m2": 0.12, "asymmetry": 0.0, "Vzz_axis": "along c", "isotope": "45Sc", "quadrupole_coupling_size_MHz": 0.63, "highest_NQR_line_MHz": 0.135}, "Sc2": {"Vzz_1e21_V_per_m2": 1.37, "asymmetry": 0.27, "Vzz_axis": "towards a neighbouring S", "isotope": "45Sc", "quadrupole_coupling_size_MHz": 7.3, "highest_NQR_line_MHz": 1.55}, "P": {"Vzz_1e21_V_per_m2": -0.16, "asymmetry": 0.51}, "Te1": {"Vzz_1e21_V_per_m2": 5.93, "asymmetry": 0.0}, "Te2": {"Vzz_1e21_V_per_m2": 6.64, "asymmetry": 0.15}, "S": {"Vzz_1e21_V_per_m2": -0.69, "asymmetry": 0.0, "isotope": "33S", "quadrupole_coupling_size_MHz": 1.16, "highest_NQR_line_MHz": 0.578}}}, "structure": {"cell": {"a": 7.788, "c": 19.899}, "sites": [["Sc", "6c", 0, 0, 0.2351], ["Sc", "18h", 0.1642, 0.8358, 0.0985], ["P", "9d", 0.5, 0, 0.5], ["Te", "3a", 0, 0, 0], ["Te", "9e", 0.5, 0, 0], ["S", "3b", 0, 0, 0.5]], "relaxed_in": "r²SCAN", "starting_structure": "a calculated one from the Alexandria database"}, "ground_state": {"method": "r²SCAN", "program": "dft", "energy_above_hull_meV_per_atom": 34, "magnetic_order": "none"}, "notes_on_the_results": {"notes": ["At P, Te1, Te2 and S, a coarser mesh of k-points may change the gradient by up to a quarter, or by 0.04 × 10²¹ V/m² where it is small."]}, "run_times": {"this_property": ["r²SCAN single point with electric field gradients, 2 runs (16 atoms): 9 s (320 k-points) and 16 s (8×8×8 k-mesh) on 16 vCPUs (Intel Xeon)."]}}